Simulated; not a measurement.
{"formula": "C4H8CdF4MoN2O4", "space_group": "P3_221", "property": "relaxed structure and formation energy", "method": {"name": "r²SCAN+rVV10", "program": "dft", "known_error": "On molecular and organic crystals with hydrogen in our tests, none with a Hubbard U, it put 14 formation energies 0.1 eV per atom below their measured enthalpies, and made volumes 5% too small, on average. Its competing phases and elements may have used any of our builds. Put on one zero, their energies agreed within 0.13 meV per atom in nine of ten, but about one magnetic run in fifty ended in another state."}, "notes": ["The hull is built from a list of measured and predicted phases of these elements, in the same method. Most of those were relaxed by a learned potential and then loosely by DFT, which in a few left the potential's cell as it was.", "In our tests the cohesive energies of 22 transition metals missed by 0.4 eV per atom on average, and a compound carries its elements' errors in proportion.", "The formation energy leaves out zero-point energy, which matters with so much hydrogen.", "An organic compound can lie far above the hull and still keep, since its bonds change only over high barriers.", "The groups are judged by their atoms' distances, and leave out bonds to metals.", "A label such as N1 counts that element's sites, in the structure's order.", "Our list of phases has no other structure of this formula, so none was compared.", "The gap in r²SCAN+rVV10 is typically 20 to 30% too narrow, by our tests."], "structure": {"cell": {"a": 7.394, "c": 15.803}, "sites": [["N", "3a", 0.05, 0, "2/3"], ["N", "3a", 0.4235, 0, "2/3"], ["H", "6c", 0.0155, 0.3735, 0.5792], ["H", "6c", -0.026, 0.8125, 0.5595], ["H", "6c", 0.1953, 0.5042, 0.2292], ["H", "6c", 0.19, 0.5751, 0.0689], ["Cd", "3a", 0.7376, 0, "2/3"], ["Mo", "3b", 0.497, 0, "1/6"], ["C", "6c", 0.1048, 0.1954, 0.2745], ["C", "6c", 0.1075, 0.3843, 0.2755], ["O", "6c", 0.1362, 0.428, 0.0811], ["O", "6c", 0.1789, 0.7297, 0.8775], ["F", "6c", 0.1714, 0.3625, 0.878], ["F", "6c", 0.1553, 0.5244, 0.7319]], "relaxed_in": "r²SCAN+rVV10", "before_relaxation": {"source": "a measured one from the Crystallography Open Database", "space_group": "P3_221", "cell": {"a": 7.433, "c": 16.376}, "sites": [["N", "3a", 0.061, 0, "2/3"], ["N", "3a", 0.4353, 0, "2/3"], ["H", "6c", 0.0058, 0.3941, 0.5851], ["H", "6c", 0.0256, 0.8677, 0.5579], ["H", "6c", 0.1349, 0.4711, 0.2256], ["H", "6c", 0.1723, 0.552, 0.0619], ["Cd", "3a", 0.7483, 0, "2/3"], ["Mo", "3b", 0.468, 0, "1/6"], ["C", "6c", 0.0771, 0.1928, 0.2703], ["C", "6c", 0.0777, 0.3799, 0.2709], ["O", "6c", 0.1175, 0.4203, 0.0707], ["O", "6c", 0.1764, 0.7057, 0.8815], ["F", "6c", 0.1683, 0.3403, 0.8796], ["F", "6c", 0.1705, 0.5209, 0.7363]]}}, "values": {"formation_energy_eV_per_atom": -1.095, "energy_above_hull_meV_per_atom": 148, "cohesive_energy_eV_per_atom": 4.49, "band_gap_eV": 3.19, "gap_is_direct": true, "least_direct_gap_eV": 3.19, "density_g_per_cm3": 2.88, "volume_Å3_per_atom": 10.39, "magnetic_order": "none", "covalent_groups_of_non_metals_per_formula_unit": {"C4H4N2": 1, "H2O": 2}, "dimensions_of_bonding": 3, "is_polar": false, "nearest_neighbours_Å": {"H–O": 0.97, "H–C": 1.08, "N–C": 1.33, "Mo–O": 1.71, "H–F": 1.76, "Cd–O": 2.27}, "neighbours": {"N1 and N2": "2 C at 1.33 to 1.34 Å (118° apart) and 1 Cd at 2.31 to 2.32 Å", "H1": "1 O at 0.98 Å, facing 1 O at 1.77 Å (O–H···O 160°)", "H2 and H3": "1 C at 1.08 Å", "H4": "1 O at 0.97 Å, facing 1 F at 1.76 Å (O–H···F 158°)", "Cd": "2 O at 2.27 Å, 2 F at 2.28 Å and 2 N at 2.31 and 2.32 Å [CdO₂F₂N₂ octahedron, angles 86 to 94°]", "Mo": "2 O at 1.71 Å (103° apart) and 4 F (2 at 1.92 and 2 at 2.09 Å) [MoO₂F₄ octahedron, uneven bonds, angles 77 to 103°]", "C1 and C2": "1 H at 1.08 Å, 1 N at 1.33 to 1.34 Å and 1 C at 1.39 Å (N–C–C 121°)", "O1": "2 H at 0.97 and 0.98 Å (109° apart) and 1 Cd at 2.27 Å", "O2": "1 Mo at 1.71 Å", "F1": "1 H at 2.07 Å (bonded to another atom), 1 Mo at 2.09 Å and 1 Cd at 2.28 Å (Mo–F–Cd 142°)", "F2": "1 H at 1.76 Å (bonded to another atom) and 1 Mo at 1.92 Å"}, "lowest_mixture_of_other_formulas": [{"formula": "NH4MoO2F2·H2O", "space_group": "C2/c", "share_of_atoms": 0.5, "formation_energy_eV_per_atom": -1.442, "structure_is_from": "the Materials Project"}, {"formula": "C", "share_of_atoms": 0.135}, {"formula": "NH4F", "space_group": "P-43m", "share_of_atoms": 0.115, "formation_energy_eV_per_atom": -0.962, "structure_is_from": "our own calculations"}, {"formula": "CdF2", "space_group": "Fm-3m", "share_of_atoms": 0.106, "formation_energy_eV_per_atom": -2.529, "structure_is_from": "the Materials Project"}, {"formula": "C3H3O3N3", "space_group": "C2/c", "share_of_atoms": 0.103, "formation_energy_eV_per_atom": -0.711, "structure_is_from": "the Materials Project"}, {"formula": "CdCO3", "space_group": "R-3c", "share_of_atoms": 0.032, "formation_energy_eV_per_atom": -1.547, "structure_is_from": "the Materials Project"}, {"formula": "MoO2", "space_group": "P2_1/c", "share_of_atoms": 0.01, "formation_energy_eV_per_atom": -2.156, "structure_is_from": "the Materials Project"}], "energy_above_that_mixture_meV_per_atom": 148}, "measured": ["Measured at 153 K: a = 7.433 Å and c = 16.376 Å (Maggard et al., Inorganic Chemistry, 2002; COD 4318532). The relaxed volume is 4.5% smaller. In the measured cell, the relaxed fractional coordinates put every atom but H within 0.22 Å of its measured place, and every H within 0.40 Å. A measured place of H is often rough, above all where it was found with X-rays, which hardly see H and put it too near the atom that it is bonded to.", "Measured: volume 10.88 Å³/atom (153 K, diffraction)."], "notes_on_the_results": {"notes": ["DFT reaches this structure both by itself and after a learned potential has taken the relaxation's first steps. No distortion of lower symmetry was looked for, except any that an order of spins or orbitals brings, so the crystal may be unstable against one.", "Through its 2 N, 2 O and 2 F, Cd shares corners with 2 Mo. Through its 2 O and 4 F, Mo shares corners with 2 Cd. That count leaves out C.", "The formation energy is relative to N₂ molecules, H₂ molecules, hcp Cd, bcc Mo, graphite, O₂ molecules and F₂ molecules.", "The NH₄F in the mixture lies 11 meV per atom below a measured form, which is in space group P6_3mc (COD 2107259).", "The relaxed crystal is itself among the listed phases, and the Materials Project or the COD lists a sample in its space group.", "No moments survive from a start with parallel spins.", "The band gap is direct, at Γ. The conduction bands are as low at A, to within 0.01 eV."]}, "run_times": {"relaxation_and_ground_state": ["The learned potential PET-MAD, first guess at the structure, which DFT may not use (72 atoms): 25 s on 4 vCPUs (AMD EPYC).", "r²SCAN+rVV10 single point, 3 runs (72 atoms): from 18 s to 43 s (both of those: 18 k-points, spin-polarised) on 16 vCPUs, summing to 82 s.", "r²SCAN+rVV10 relaxation, 2 runs (72 atoms): 25 s (9 k-points, 10 steps) and 34 s (18 k-points, 9 steps) on 16 vCPUs (AMD EPYC).", "r²SCAN+rVV10 single point with band energies, 2 runs (72 atoms, 18 k-points): 15 s (bands at 6 k-points) and 21 s (bands at 15 k-points) on 16 vCPUs (AMD EPYC).", "Together these used 49 vCPU-minutes."]}}